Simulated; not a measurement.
{"formula": "Fe6RhPt5", "space_group": "Immm", "property": "relaxed structure and formation energy", "method": {"name": "r²SCAN", "program": "our DFT code", "known_error": "On magnetic metals in our tests, it missed measured formation enthalpies by 0.08 eV per atom and volumes by 2% on average. Its competing phases and elements may have used any of our builds. Put on one zero, their energies agreed within 0.13 meV per atom in nine of ten, but about one magnetic run in fifty ended in another state."}, "notes": ["A learned potential took the relaxation's first steps, and DFT finished it. No distortion of lower symmetry was looked for, except any that an order of spins or orbitals brings, so the crystal may be unstable against one.", "The values with spin–orbit coupling rest on a further run, with no atom moved and the spins started along c. All the others leave it out. In our tests on six compounds, our DFT code and VASP differed by 0.01 eV per atom on average in the coupling's effect on the formation energy.", "The hull is built from a list of measured and predicted phases of these elements, in the same method. Most of those were relaxed by a learned potential and then loosely by DFT, which in a few left the potential's cell as it was.", "In our tests the cohesive energies of 22 transition metals missed by 0.4 eV per atom on average, and a compound carries its elements' errors in proportion.", "The states at the Fermi level are averaged over about 0.1 eV.", "A label such as Fe1 counts that element's sites, in the structure's order.", "The formation energy is relative to ferromagnetic bcc Fe, fcc Rh and fcc Pt.", "Our list of phases has no other structure of this formula, so none was compared.", "r²SCAN puts the magnetic metals Cr, Fe and Co too low in energy beside many of their compounds, so one that has been made can seem unstable, most of all where that element is among its competing phases. In our tests, the formation energies of CoSb, Co₂P, Zr₂Co, HfCo₂, FeGe, FeSi and Cr₃Si lay about 0.1 to 0.2 eV per atom above measured ones, but those of Pt's alloys with Cr or Fe (CrPt₃, FePt, FePt₃ and Fe₃Pt) lay about as far below.", "The magnetic orders were compared without spin–orbit coupling, which is strong on Rh, and can change which is lowest.", "r²SCAN can give a metal moments that are too large, or that the real one lacks, and can choose the wrong order."], "caution": "Some of these results are doubtful; see the notes after them.", "structure": {"cell": {"a": 3.887, "b": 7.321, "c": 11.652}, "sites": [["Fe", "4g", 0, 0.2453, 0], ["Fe", "8l", 0, 0.2524, 0.3346], ["Rh", "2b", 0, 0.5, 0.5], ["Pt", "2c", 0.5, 0.5, 0], ["Pt", "4i", 0, 0, 0.1679], ["Pt", "4j", 0.5, 0, 0.3345]], "relaxed_in": "r²SCAN", "before_relaxation": {"source": "a calculated one from the Alexandria database", "space_group": "Immm", "cell": {"a": 3.87, "b": 7.466, "c": 11.584}, "sites": [["Fe", "4g", 0, 0.2467, 0], ["Fe", "8l", 0, 0.2517, 0.3342], ["Rh", "2b", 0, 0.5, 0.5], ["Pt", "2c", 0.5, 0.5, 0], ["Pt", "4i", 0, 0, 0.1666], ["Pt", "4j", 0.5, 0, 0.3338]]}}, "values": {"formation_energy_eV_per_atom": -0.307, "energy_above_hull_meV_per_atom": 16, "cohesive_energy_eV_per_atom": 5.46, "band_gap_eV": 0.0, "states_at_fermi_level_per_eV_per_atom": 0.73, "unenhanced_sommerfeld_coefficient_mJ_per_K2_per_mol_of_atoms": 1.73, "density_g_per_cm3": 14.15, "volume_Å3_per_atom": 13.82, "magnetic_order": "ferromagnetic", "kind_of_order_is_decided_in_this_method": false, "net_moment_μB_per_formula_unit": 21.87, "formation_energy_with_spin_orbit_eV_per_atom": -0.295, "band_gap_with_spin_orbit_eV": 0.0, "states_at_fermi_level_with_spin_orbit_per_eV_per_atom": 0.72, "dimensions_of_bonding": 3, "is_polar": false, "nearest_neighbours_Å": {"Fe–Rh": 2.65, "Fe–Pt": 2.66}, "neighbours": {"Fe1": "2 Rh at 2.65 Å, 6 Pt (2 at 2.66, 2 at 2.68 and 2 at 2.69 Å) and 4 Fe at 2.74 Å [cuboctahedron]", "Fe2": "1 Rh at 2.65 Å, 7 Pt (2 at 2.66, 1 at 2.67 and 4 at 2.68 Å) and 4 Fe (2 at 2.74 and 2 at 2.77 Å) [cuboctahedron]", "Rh": "8 Fe at 2.65 Å and 4 Pt at 2.76 Å [cuboctahedron]", "Pt1": "8 Fe (4 at 2.67 and 4 at 2.69 Å) and 4 Pt at 2.74 Å [cuboctahedron]", "Pt2": "8 Fe (6 at 2.66 and 2 at 2.68 Å), 2 Pt at 2.75 Å and 2 Rh at 2.76 Å [cuboctahedron]", "Pt3": "8 Fe at 2.68 Å and 4 Pt (2 at 2.74 and 2 at 2.75 Å) [cuboctahedron]"}, "shortest_distances_of_other_pairs_Å": {"Rh–Rh": 3.89}, "lowest_mixture_of_other_formulas": [{"formula": "FePt", "space_group": "P4/mmm", "share_of_atoms": 0.833, "formation_energy_eV_per_atom": -0.341, "structure_is_from": "the Materials Project"}, {"formula": "FeRh", "space_group": "Pm-3m", "share_of_atoms": 0.167, "formation_energy_eV_per_atom": -0.235, "structure_is_from": "the Materials Project"}], "energy_above_that_mixture_meV_per_atom": 16}, "notes_on_the_results": {"notes": ["The magnetic order is undecided, since the lowest states are too close to rank with confidence."]}, "run_times": {"relaxation_and_ground_state": ["The learned potential PET-OMat, first guess at the structure, which DFT may not use (12 atoms): 9 s on 4 vCPUs (AMD EPYC).", "Our DFT code, r²SCAN single point, 3 runs (12 atoms): from 13 s (300 k-points, light settings) to 16 s (72 k-points, spin-polarised) on 4 vCPUs (AMD EPYC), summing to 43 s.", "Our DFT code, r²SCAN single point, 28 runs (spin-polarised): from 8 s (12 atoms, 300 k-points, light settings) to 67 s (24 atoms, 320 k-points) on 16 vCPUs (AMD EPYC), summing to 13 min.", "Our DFT code, r²SCAN relaxation, 8 runs (spin-polarised): from 22 s (12 atoms, 240 k-points, 6 steps) to 94 s (24 atoms, 320 k-points, 4 steps) on 16 vCPUs (AMD EPYC), summing to 6.4 min.", "Our DFT code, r²SCAN single point with band energies (12 atoms, 640 k-points, bands at 192 k-points, spin-polarised): 38 s on 16 vCPUs (AMD EPYC).", "Our DFT code, r²SCAN single point with density of states (12 atoms, 128 k-points, 1,024-point k-mesh for the density of states, spin-polarised): 23 s on 16 vCPUs (AMD EPYC).", "Our DFT code, r²SCAN+SOC single point with density of states (12 atoms, 128 k-points, 1,024-point k-mesh for the density of states): 58 s on 16 vCPUs (AMD EPYC).", "Together these used 5.7 vCPU-hours."]}}